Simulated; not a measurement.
{"material": "amorphous Hf₄₇Ta₃₃Si₂₀ oxide", "family": "amorphous high-κ oxides", "design": {"base": "Hf", "second": "Ta", "second_percent": 33, "third": "Si", "third_percent": 20, "fourth": null, "fourth_percent": 0, "nitrogen": 0}, "nominal_atomic_percent": {"Hf": 14.85, "O": 68.4, "Si": 6.32, "Ta": 10.43}, "method": "One cell of this glass, which learned potentials quenched from the melt and DFT then relaxed. One cell's values scatter about the glass's. Springs kept the hot anions from pairing. So fast a quench leaves more disorder than a real glass has, and the composition may really crystallise or unmix. VASP then calculated the cells in r²SCAN+rVV10 at one k-point, without spin. A cell counts as relaxed if no force is over 0.15 eV/Å. A learned potential proposes how the ions follow a strain or a field, and directions in which it slides are pinned. That can leave one cell's modulus a fifth too high. The moduli are Voigt's averages, an upper bound. Neighbours are counted within 1.32 times the cation's usual distance to its three nearest anions, and their means are over the cations. The mean bond length averages each kind of bond's median. The formation energy is from the elements' crystals and molecules, whose runs had their own cutoff and k-meshes, with no correction. The electrons' responses are plain r²SCAN's. The spectrum is of independent electrons on a finer mesh, with the empty bands raised by HSE06's shift. Tauc's line is fitted where α is 30,000 to 200,000 per cm, and no gap is given where it ends well below the cells' lowest transitions. The index is at 633 nm, from ε∞ in a finite field, with that spectrum's dispersion.", "check_against_measurements": {"summary": "Against measurements on dense films and bulk glasses of oxides and oxynitrides, this method's mean error, and its root-mean-square error in a change, were: density 1% low and 5% (45 cases); Young's modulus 18% low and 21% (29 cases); index 1% high and 3% (34 cases); dielectric constant κ 3% low and 37% (76 cases); Tauc gap 13% low and 23% (31 cases, and 1 with no value). Over amorphous materials of all sorts, they were 1% high and 2% for 50 bond lengths, and 1% high and 13% for 53 coordination numbers. No formation energy or thermal conductivity was compared.", "properties": {"density": {"bar": "met", "least_change_taken_as_resolved": "12%"}, "Young's modulus": {"bar": "missed, with an error in a change of 21% (23% among films), against a bar of 11% and 64% for predicting no change", "least_change_taken_as_resolved": "26%"}, "refractive index": {"bar": "missed, with an error in a change of 4.1% among films, against a bar of 3.5% and 19% for predicting no change", "least_change_taken_as_resolved": "7%"}, "dielectric constant κ": {"bar": "missed, with an error in a change of 37% (45% among films), against a bar of 15% and 90% for predicting no change", "least_change_taken_as_resolved": "57%"}, "Tauc gap": {"bar": "missed, with an error in a change of 23%, against a bar of 9% and 39% for predicting no change", "least_change_taken_as_resolved": "26%"}, "mean bond length": {"bar": "missed, with an error in a change of 2.7% among films, against a bar of 2% and 22% for predicting no change", "least_change_taken_as_resolved": "4%"}, "mean coordination number": {"bar": "missed, with an error in a change of 13% (15% among films), against a bar of 10% and 69% for predicting no change", "least_change_taken_as_resolved": "17%"}}}, "atoms_in_the_cell": {"Hf": 15, "O": 67, "Si": 6, "Ta": 10}, "density_g_per_cm3": 7.266, "youngs_modulus_gpa": 107.942, "mean_coordination": 5.581, "mean_bond_length_angstrom": 1.99, "formation_energy_ev_per_atom": -3.318, "static_dielectric_constant": 13.083, "refractive_index": 1.954, "tauc_gap_ev": 5.033, "bulk_modulus_gpa": 86.705, "shear_modulus_gpa": 41.757, "electronic_dielectric_constant": 3.703, "hse06_gap_between_levels_at_gamma_ev": 4.907, "failures": [], "structure_from_the_learned_potential": {"cubic_cell_side_angstrom": 10.969, "positions_angstrom": {"Hf": [[1.938, 10.754, 2.563], [10.643, 10.892, 10.576], [10.622, 7.627, 9.281], [5.415, 0.682, 3.222], [5.795, 9.699, 7.541], [7.049, 7.748, 2.628], [1.524, 3.13, 0.498], [8.127, 7.403, 6.44], [0.367, 8.964, 6.171], [5.101, 4.439, 1.938], [1.923, 5.96, 7.109], [7.374, 2.387, 0.842], [8.544, 10.013, 4.811], [9.985, 1.606, 6.753], [5.066, 6.344, 4.688]], "O": [[3.382, 0.107, 4.07], [4.337, 4.516, 3.888], [0.719, 3.427, 2.501], [2.177, 2.992, 4.974], [6.667, 0.551, 1.521], [3.855, 0.528, 1.63], [0.961, 1.962, 7.077], [3.483, 5.686, 8.731], [6.049, 5.892, 6.465], [6.69, 9.984, 3.389], [2.248, 8.84, 2.057], [5.677, 6.281, 2.654], [10.81, 3.025, 10.495], [10.095, 10.742, 5.974], [1.425, 7.302, 5.588], [4.399, 5.222, 0.26], [6.295, 9.893, 9.609], [0.121, 5.752, 8.467], [3.433, 1.282, 6.423], [9.854, 1.211, 8.954], [8.921, 0.578, 3.387], [4.592, 9.878, 5.971], [1.881, 4.942, 10.791], [3.512, 10.482, 9.848], [8.535, 6.691, 1.826], [8.863, 2.888, 2.143], [5.994, 1.337, 4.952], [9.891, 8.187, 7.517], [2.959, 7.416, 10.544], [3.2, 3.381, 1.894], [6.9, 4.439, 0.89], [5.845, 2.603, 2.372], [6.43, 6.974, 10.751], [8.744, 6.442, 9.691], [2.952, 2.302, 10.314], [5.673, 3.188, 6.799], [10.209, 9.758, 1.274], [7.359, 9.51, 6.268], [8.258, 3.349, 10.064], [5.873, 0.693, 7.615], [1.095, 9.438, 4.177], [4.19, 8.51, 8.203], [8.811, 8.938, 3.008], [7.345, 9.01, 0.961], [0.153, 7.163, 3.104], [2.15, 5.835, 3.265], [1.128, 0.764, 0.746], [7.995, 1.722, 6.566], [0.55, 0.924, 3.359], [0.539, 4.783, 6.266], [9.989, 2.734, 5.029], [3.824, 7.785, 4.178], [8.885, 0.802, 0.462], [6.101, 4.868, 8.914], [10.953, 7.218, 0.267], [5.732, 1.917, 10.52], [0.847, 9.509, 9.69], [1.521, 7.792, 8.104], [9.802, 3.504, 7.963], [7.048, 7.924, 8.131], [8.963, 5.63, 6.703], [9.201, 9.165, 9.905], [2.008, 10.104, 6.501], [3.023, 3.726, 7.351], [3.663, 5.79, 6.123], [6.97, 7.344, 4.618], [9.515, 8.32, 5.2]], "Si": [[10.273, 4.943, 7.292], [6.379, 1.724, 6.496], [2.366, 2.485, 6.541], [3.291, 10.768, 5.756], [9.645, 2.782, 9.443], [3.192, 5.776, 10.353]], "Ta": [[2.767, 8.789, 9.29], [8.271, 10.518, 1.829], [7.411, 8.498, 9.946], [1.992, 7.797, 3.647], [2.409, 4.057, 3.481], [10.084, 7.778, 1.784], [4.159, 1.018, 10.781], [7.281, 5.39, 10.231], [10.203, 2.252, 3.292], [4.866, 4.745, 7.429]]}}, "structure_relaxed_by_dft": {"cubic_cell_side_angstrom": 10.939, "positions_angstrom": {"Hf": [[1.93, 10.714, 2.548], [10.619, 10.887, 10.532], [10.58, 7.614, 9.254], [5.393, 0.671, 3.204], [5.768, 9.669, 7.532], [7.021, 7.739, 2.61], [1.534, 3.095, 0.504], [8.08, 7.374, 6.429], [0.351, 8.923, 6.151], [5.072, 4.421, 1.95], [1.928, 5.934, 7.08], [7.355, 2.386, 0.843], [8.514, 9.974, 4.806], [9.957, 1.585, 6.731], [5.067, 6.332, 4.677]], "O": [[3.362, 0.112, 4.06], [4.323, 4.502, 3.894], [0.704, 3.441, 2.492], [2.176, 2.949, 4.971], [6.662, 0.55, 1.516], [3.861, 0.492, 1.606], [0.958, 1.951, 7.101], [3.474, 5.684, 8.714], [6.061, 5.91, 6.461], [6.691, 9.947, 3.384], [2.223, 8.801, 2.03], [5.677, 6.255, 2.654], [10.807, 2.955, 10.432], [10.083, 10.696, 5.954], [1.427, 7.268, 5.56], [4.368, 5.234, 0.29], [6.244, 9.882, 9.609], [0.107, 5.739, 8.423], [3.425, 1.266, 6.439], [9.772, 1.192, 8.905], [8.888, 0.594, 3.393], [4.595, 9.848, 5.946], [1.863, 4.911, 10.752], [3.491, 10.471, 9.751], [8.512, 6.671, 1.812], [8.84, 2.919, 2.146], [5.954, 1.326, 4.939], [9.823, 8.174, 7.499], [2.919, 7.416, 10.504], [3.184, 3.343, 1.909], [6.871, 4.424, 0.915], [5.819, 2.583, 2.374], [6.407, 6.961, 10.756], [8.718, 6.455, 9.665], [2.995, 2.292, 10.31], [5.678, 3.195, 6.775], [10.207, 9.746, 1.267], [7.337, 9.477, 6.267], [8.254, 3.361, 10.056], [5.84, 0.7, 7.616], [1.078, 9.414, 4.158], [4.18, 8.447, 8.152], [8.807, 8.912, 2.993], [7.334, 9.005, 0.965], [0.142, 7.103, 3.121], [2.177, 5.826, 3.224], [1.145, 0.772, 0.736], [7.971, 1.682, 6.526], [0.539, 0.931, 3.332], [0.553, 4.754, 6.225], [9.973, 2.753, 5.039], [3.825, 7.775, 4.155], [8.887, 0.831, 0.47], [6.085, 4.862, 8.92], [10.932, 7.2, 0.261], [5.759, 1.941, 10.469], [0.824, 9.5, 9.624], [1.492, 7.766, 8.055], [9.769, 3.49, 7.925], [7.006, 7.911, 8.127], [8.942, 5.61, 6.648], [9.169, 9.16, 9.895], [2.009, 10.051, 6.494], [3.014, 3.735, 7.338], [3.674, 5.789, 6.11], [6.956, 7.346, 4.597], [9.483, 8.278, 5.175]], "Si": [[10.245, 4.92, 7.243], [6.351, 1.717, 6.478], [2.36, 2.476, 6.546], [3.285, 10.735, 5.743], [9.614, 2.767, 9.4], [3.164, 5.776, 10.334]], "Ta": [[2.743, 8.773, 9.219], [8.281, 10.498, 1.829], [7.377, 8.483, 9.939], [1.991, 7.762, 3.635], [2.383, 4.036, 3.489], [10.072, 7.755, 1.79], [4.205, 0.991, 10.723], [7.276, 5.374, 10.236], [10.165, 2.264, 3.295], [4.866, 4.747, 7.425]]}}, "run_times": ["melt and quench on the learned potential PET-MAD-S 1.6 (with VASP's single points, to correct its pressure), 6 runs (98 to 102 atoms): 5,703 to 10,495 s each on 4 vCPUs (AMD EPYC).", "r²SCAN+rVV10 relaxation in VASP, 6 runs (98 to 102 atoms): 268 to 1,080 s each on 16 vCPUs (AMD EPYC, Intel Xeon).", "r²SCAN response to a field in VASP, 4 runs (98 atoms): 1,268 to 2,433 s each on 16 vCPUs (AMD EPYC, Intel Xeon).", "r²SCAN+rVV10 force constants in VASP, 4 runs (98 atoms): 414 to 1,571 s each on 16 vCPUs (AMD EPYC, Intel Xeon).", "r²SCAN+rVV10 elastic constants in VASP, 6 runs (98 to 102 atoms): 882 to 2,108 s each on 16 vCPUs (AMD EPYC, Intel Xeon).", "HSE06 levels in VASP, 4 runs (98 atoms): 120 to 256 s each on 16 vCPUs (AMD EPYC, Intel Xeon).", "r²SCAN optical spectrum in VASP, 4 runs (98 atoms): 551 to 835 s each on 16 vCPUs (AMD EPYC)."]}